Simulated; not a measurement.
{"formula": "Sc3Cu3Ga8", "space_group": "Immm", "property": "Bader charges", "method": {"name": "r²SCAN, with Bader's analysis of the density", "program": "our DFT code", "known_error": "In our tests on over 100 crystals, our DFT code's and VASP's mean charges of an element differed by 0.01 e in the median, and by about 0.3 e at most, in perchlorates, where our DFT code's match a calculation with all the electrons."}, "notes": ["Sites are numbered by element in the order of the structure's list, and are given only where an element's atoms differ by 0.05 e or more.", "A Bader charge is not an oxidation state: in a salt it's usually smaller, and in an alloy it also counts how the atoms share the space.", "Our own script averages the atoms' charges, and gives any maximum of the density on a bond between two like atoms of a non-metal or metalloid to those atoms.", "Electrons between the atoms, as in an electride, count as an atom's unless the density has a maximum there."], "structure": {"cell": {"a": 4.062, "b": 9.291, "c": 11.844}, "sites": [["Sc", "2a", 0, 0, 0], ["Sc", "4i", 0, 0, 0.2998], ["Cu", "2d", 0.5, 0, 0.5], ["Cu", "4h", 0, 0.1794, 0.5], ["Ga", "8l", 0, 0.2937, 0.1324], ["Ga", "8l", 0, 0.3671, 0.3493]], "relaxed_in": "r²SCAN", "starting_structure": "a calculated one from the Alexandria database"}, "values": {"mean_charges_e": {"Sc": 1.5, "Cu": -0.34, "Ga": -0.44}, "charges_of_unlike_sites_e": {"Sc1": 1.46, "Sc2": 1.52, "Ga1": -0.3, "Ga2": -0.57}, "mean_basin_volumes_Å3": {"Sc": 11.9, "Cu": 14.2, "Ga": 18.1}}, "ground_state": {"method": "r²SCAN", "program": "our DFT code", "energy_above_hull_meV_per_atom": 12, "magnetic_order": "none"}, "run_times": {"this_property": ["Our DFT code, r²SCAN single point with Bader charges (14 atoms, 432 k-points): 21 s on 16 vCPUs (AMD EPYC)."]}}